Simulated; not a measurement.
{"formula": "Sr2Ag3In6", "space_group": "P-62m", "property": "electric field gradients and quadrupole couplings", "method": {"name": "r²SCAN", "program": "dft", "known_error": "In our tests on 74 crystals, 83 quadrupole couplings of various elements lay typically 10% from the measured ones, and within 25% four times in five, though small ones can be far off."}, "notes": ["The gradients are for atoms at rest. Vzz is the tensor's principal value of largest size. A coupling is the size of eQVzz/h, for the isotope's tabulated quadrupole moment Q (Stone, IAEA, INDC(NDS)-0833, 2021). A site's number counts its element's sites in the structure's order.", "Spin–orbit coupling is left out, which can move the gradients at and beside In. In our tests it moved some heavy elements' by next to nothing, and Bi's in Bi₂Se₃ by over half."], "caution": "Some of these results are doubtful; see the notes after them.", "values": {"sites": {"Sr": {"Vzz_1e21_V_per_m2": -0.38, "asymmetry": 0.0, "isotope": "87Sr", "quadrupole_coupling_size_MHz": 2.83, "highest_NQR_line_MHz": 0.471}, "Ag": {"Vzz_1e21_V_per_m2": -3.51, "asymmetry": 0.66}, "In1": {"Vzz_1e21_V_per_m2": -4.93, "asymmetry": 0.68, "Vzz_axis": "at right angles to c", "isotope": "115In", "quadrupole_coupling_size_MHz": 92.0, "highest_NQR_line_MHz": 14.7}, "In2": {"Vzz_1e21_V_per_m2": 12.0, "asymmetry": 0.26, "Vzz_axis": "along c", "isotope": "115In", "quadrupole_coupling_size_MHz": 224, "highest_NQR_line_MHz": 37.2}}}, "structure": {"cell": {"a": 8.548, "c": 4.584}, "sites": [["Sr", "2c", "1/3", "2/3", 0], ["Ag", "3g", 0.3751, 0, 0.5], ["In", "3f", 0.1996, 0, 0], ["In", "3g", 0.6966, 0, 0.5]], "relaxed_in": "r²SCAN", "starting_structure": "a calculated one from the Alexandria database"}, "ground_state": {"method": "r²SCAN", "program": "dft", "energy_above_hull_meV_per_atom": 34, "magnetic_order": "none"}, "notes_on_the_results": {"notes": ["At In1, a coarser mesh of k-points changes the gradient by 11%.", "By Löwdin's projections, In1's p orbital along the axis of Vzz holds 0.80 electrons, and the two across it 0.72 each on average; In2's p orbital along the axis of Vzz holds 0.58 electrons, and the two across it 0.80 each on average. These counts move charge from anions to cations, so they compare only between sites with like neighbours, and to about 0.03 electron. In our tests such counts followed large changes of a gradient, but not always those of about 10%.", "At Sr and Ag, a coarser mesh of k-points may change the gradient by up to a quarter, or by 0.04 × 10²¹ V/m² where it is small."]}, "run_times": {"this_property": ["r²SCAN single point with electric field gradients (11 atoms, 896 k-points): 19 s on 16 vCPUs (AMD EPYC).", "r²SCAN single point with electric field gradients (11 atoms, 396 k-points): 42 s on 4 vCPUs (AMD EPYC).", "r²SCAN single point (11 atoms, 396 k-points): 65 s on 4 vCPUs (AMD EPYC).", "Together these used 12 vCPU-minutes."]}}